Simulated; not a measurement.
{"formula": "Sc12Cr5C15", "space_group": "P-62m", "property": "magnetic ground state among collinear orders", "method": {"name": "r²SCAN", "program": "dft", "known_error": "On metals of V to Ni other than oxides and halides in our tests, it told rightly whether a magnet has a net moment or is an antiferromagnet in 82 of 96, made strong magnets' net moments 14% too large on average, and gave moments to 13 of 22 that have no magnetic order. Its competing phases and elements may have used any of our builds. Put on one zero, their energies agreed within 0.13 meV per atom in nine of ten, but about one magnetic run in fifty ended in another state."}, "notes": ["The moments are spins alone, and a site's is that within a sphere whose radius is about 0.4 of its atom's shortest bond.", "A label such as Sc1 counts that element's sites, in the structure's order.", "Moments that are too large can reverse the polarisation's sign, as they do in iron.", "r²SCAN puts the magnetic metals Cr, Fe and Co too low in energy beside many of their compounds, so one that has been made can seem unstable, most of all where that element is among its competing phases.", "In our tests r²SCAN made most magnetic metals' net moments too large, a few by over half. A weak moment can be several times too large, and even a large one may not be real."], "caution": "Some of these results are doubtful; see the notes after them.", "structure": {"cell": {"a": 10.076, "c": 4.693}, "sites": [["Sc", "3f", 0.213, 0, 0], ["Sc", "3f", 0.5654, 0, 0], ["Sc", "6k", 0.1851, 0.4541, 0.5], ["Cr", "2c", "1/3", "2/3", 0], ["Cr", "3g", 0.8527, 0, 0.5], ["C", "3g", 0.2141, 0, 0.5], ["C", "3g", 0.5368, 0, 0.5], ["C", "3g", 0.6691, 0, 0.5], ["C", "6j", 0.1918, 0.4676, 0]], "relaxed_in": "r²SCAN", "starting_structure": "a guess, made by putting other elements into a known structure and scaling its cell"}, "values": {"magnetic_order": "ferromagnetic", "kind_of_order_is_decided_in_this_method": true, "net_moment_μB_per_formula_unit": 1.63, "magnetisation_T": 0.046, "site_moments_μB": {"Sc1": -0.02, "Sc2": [-0.01, -0.04], "Cr2": [0.97, 0.07], "C1": [-0.05, -0.09]}, "spin_polarisation_at_fermi_level_percent": -16}, "ground_state": {"method": "r²SCAN", "program": "dft", "energy_above_hull_meV_per_atom": 102}, "notes_on_the_results": {"notes": ["By their coarse meshes of k-points, the list's energies can be several meV off.", "The polarisation is averaged over about 0.1 eV, and is negative since it favours the minority spin.", "This is the lowest state found from 12 collinear starts. The list's distances and energies, per magnetic atom, are from rougher runs with fewer k-points, on the structure relaxed from parallel spins. With the two compared states relaxed and with the full k-points, the best other state lies 5.1 meV per magnetic atom higher. The list leaves out further states, from +1.5 up. The atoms that count as magnetic here are 2/5 of the Cr.", "In its magnetic order, a distortion shifts atoms by up to 0.03 Å, which is averaged out in the structure that is given."]}}